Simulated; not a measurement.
{"formula": "Rb2NaZrOF5", "space_group": "I4mm", "property": "spin–orbit splittings at the band edges", "method": {"name": "r²SCAN with spin–orbit coupling", "program": "dft", "known_error": "In our tests on 11 semiconductors with no atom heavier than tellurium, r²SCAN's split-off energies were typically 5% under the measured ones (in Carrier and Wei, arXiv:cond-mat/0403409), while its gaps are usually too narrow, and its spin splittings have had only one test against measurement (Sakano et al., arXiv:1205.3005)."}, "notes": ["The bands, and so the gap, were made self-consistent with spin–orbit coupling, with no atom moved.", "The remaining notes are on the crystal's structure and ground state.", "The gap of a halide in r²SCAN is typically 25 to 35% too narrow, by our tests."], "values": {"r²SCAN_gap_without_the_coupling_eV": 5.69, "r²SCAN_gap_with_the_coupling_eV": 5.67, "valence_top_at": "Γ", "conduction_bottom_at": "Γ", "valence_spin_splitting_meV": 0, "valence_spin_splitting_coefficient_α_eV_Å": "under 0.05", "conduction_spin_splitting_meV": 0, "conduction_spin_splitting_coefficient_α_eV_Å": "under 0.05"}, "structure": {"cell": {"a": 6.135, "c": 8.763}, "sites": [["Rb", "4b", 0, 0.5, 0], ["Na", "2a", 0, 0, 0.2393], ["Zr", "2a", 0, 0, 0.7622], ["O", "2a", 0, 0, 0.9738], ["F", "2a", 0, 0, 0.5087], ["F", "8c", 0.2372, 0.2372, 0.7382]], "relaxed_in": "r²SCAN", "starting_structure": "a calculated one from the Alexandria database"}, "ground_state": {"method": "r²SCAN", "program": "dft", "energy_above_hull_meV_per_atom": 11, "magnetic_order": "none"}, "notes_on_the_results": {"notes": ["Without the coupling, the valence edge at Γ has three levels within 232 meV. With it, the second pair of levels there lies 26 meV lower than the first, and the third 246 meV lower. The closest fit to one threefold level has a split-off energy of 41 meV. That doesn't count as a value, since unrelated levels can fit so small an energy by chance.", "Without the coupling, the conduction edge isn't a threefold level that lies clear of the other bands, so it gets no split-off energy.", "Spins at the valence edge: the band's two branches lie within 1 meV of each other. Near Γ they have no splitting that is linear in k, or one with a coefficient under 0.05 eV Å.", "Spins at the conduction edge: the band's two branches lie within 1 meV of each other. Near Γ they have no splitting that is linear in k, or one with a coefficient under 0.05 eV Å. The fit gives about 0.010, which is too small to be resolved here."]}, "run_times": {"this_property": ["r²SCAN+SOC single point with band energies (10 atoms, 75 k-points, with a search for the band edges over many further k-points): 18 s on 16 vCPUs (Intel Xeon)."]}}